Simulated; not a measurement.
{"formula": "Zr5NiSn3", "space_group": "P6_3/mcm", "property": "orbital make-up of the electronic states", "method": {"name": "r²SCAN, with Löwdin's projections of the states", "program": "our DFT code", "known_error": "In our tests on 61 crystals, our DFT code and VASP agreed within 0.05 eV on a centre and 1 point on a share nine times in ten, but another choice of orbitals often changes a share by 10 to 60% of itself, and typically moves a centre by 0.1 eV, or by 0.3 for an early metal's d and 0.7 for a metal's p."}, "notes": ["Our DFT code projects the states on free atoms' orbitals, made orthogonal by Löwdin's method, and our own script averages over energy, so counts and shares are approximate.", "A shell's centre is the mean energy of the middle 80% of its filled states, over all its element's atoms, and its marks are the means around their 10% and 90% points. Its count includes its share of the bonds, so a formally empty shell has one too.", "Energies are from the Fermi level, and states are counted down to −12 eV, or −17 for Zr 4d, Sn 5s and Sn 5p. A shell may have gaps between its marks, so its centre is a mean and needn't be a level. Weight in a distant band can pull a mark far out, and the centre too.", "Densities of states are of both spins, and are converged to about 5%, except beside narrow peaks and in dips. Those at the Fermi level are averaged over about 0.1 eV, so beside a steep edge they take in its tail.", "The rest of the states lies in shells that aren't named, such as most elements' outer s, or in no orbital, as between the atoms. Most metals' empty p shells aren't projected on, so their neighbours' counts and shares take in part of that weight.", "These states are calculated without spin–orbit coupling, which would split Sn 5p."], "values": {"filled_shells": {"Zr 4d": {"electrons_per_atom": 3.1, "centre_eV": -1.72, "lower_mark_eV": -4.7, "upper_mark_eV": -0.2}, "Ni 3d": {"electrons_per_atom": 8.8, "centre_eV": -2.18, "lower_mark_eV": -3.0, "upper_mark_eV": -0.8}, "Sn 5s": {"electrons_per_atom": 1.3, "centre_eV": -7.74, "lower_mark_eV": -8.8, "upper_mark_eV": -4.9}, "Sn 5p": {"electrons_per_atom": 3.0, "centre_eV": -2.55, "lower_mark_eV": -4.6, "upper_mark_eV": -0.9}}, "states_at_the_fermi_level_per_eV_per_atom": 0.89, "mean_states_per_eV_per_atom_in_ranges_from_the_fermi_level": {"−1.5 to 0 eV": 0.87, "−0.3 to 0 eV": 1.0, "0 to 0.3 eV": 0.68, "0 to 1.5 eV": 0.54}, "shares_at_the_fermi_level_percent": {"Zr 4d": 78, "Ni 3d": 10, "Sn 5p": 6, "Sn 5s": 1, "the rest": 6}, "states_at_the_fermi_level_per_eV_per_atom_of_its_element": {"Zr 4d": 1.24, "Ni 3d": 0.77, "Sn 5s": 0.015, "Sn 5p": 0.16}}, "structure": {"cell": {"a": 8.64, "c": 5.854}, "sites": [["Zr", "4d", "1/3", "2/3", 0], ["Zr", "6g", 0.2519, 0, 0.25], ["Ni", "2b", 0, 0, 0], ["Sn", "6g", 0.608, 0, 0.25]], "relaxed_in": "r²SCAN", "starting_structure": "a calculated one from the Open Quantum Materials Database"}, "ground_state": {"method": "r²SCAN", "program": "our DFT code", "energy_above_hull_meV_per_atom": 27, "magnetic_order": "none"}, "notes_on_the_results": {"notes": ["Within 1.5 eV of the Fermi level the density of states, per eV and atom and averaged over about 0.1 eV, is highest (1.02) at −0.20 eV. Within 1.5 eV of the Fermi level it is lowest (0.41) at +0.85 eV."]}, "run_times": {"this_property": ["Our DFT code, r²SCAN single point with density of states (18 atoms, 150 k-points, 891-point k-mesh for the density of states): 55 s on 16 vCPUs (Intel Xeon)."]}}